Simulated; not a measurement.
{"series": "The intrinsic stacking fault on (1 1 1) in fcc Pd, by biaxial strain", "what_changes": "the biaxial strain", "about": "These values are gathered from the members' own records, and the series may have further members that aren't given here. A pair of members is compared in the methods that have both. The methods disagree on it if two put it in opposite orders, each by more than any stated margin, and it's otherwise too close to tell if one is within that margin. Signs are counted likewise. A percentage is null where the mean size is within the margin. Agreement between methods doesn't show that they're right.", "quantities": [{"quantity": "the fault's energy, in mJ/m²", "methods_and_checks": [{"for": ["−2% of biaxial strain", "+2% of biaxial strain"], "about": "r²SCAN relaxed a member in the DFT code, with plane waves and PAW, and any other functional is a single point on that structure, scaled to its own volume but for HSE06 and TASK. The strain lies in the fault's plane, and the crystal is free along the normal. Against measured intrinsic faults in eight fcc metals, three of them from compilations, the median error was 7% (11 mJ/m²) in r²SCAN, 9% in PBEsol and 21% in RPBE. Other stackings weren't checked, nor any hcp metal but Co. The effect of strain or of carriers hasn't been checked against measurements."}, {"for": ["none"], "about": "r²SCAN relaxed a member in the DFT code, with plane waves and PAW, and any other functional is a single point on that structure, scaled to its own volume but for HSE06 and TASK. Against measured intrinsic faults in eight fcc metals, three of them from compilations, the median error was 7% (11 mJ/m²) in r²SCAN, 9% in PBEsol and 21% in RPBE. Other stackings weren't checked, nor any hcp metal but Co."}], "members": [{"member": "−2% of biaxial strain", "r2SCAN": 135.0, "PBEsol": 140.0, "RPBE": 111.0, "LDA": 151.0}, {"member": "none", "r2SCAN": 161.0, "PBEsol": 167.0, "RPBE": 129.0, "LDA": 182.0}, {"member": "+2% of biaxial strain", "r2SCAN": 181.0, "PBEsol": 184.0, "RPBE": 140.0, "LDA": 202.0}], "agreement": {"margin": 2.0, "all methods": {"on_each_member's_sign": {"agree": 3, "disagree": 0}, "on_each_pair's_order": {"agree": 3, "disagree": 0}}, "PBEsol against r2SCAN": {"on_each_member's_sign": {"agree": 3, "disagree": 0}, "on_each_pair's_order": {"agree": 3, "disagree": 0}, "mean_difference": 4.67, "mean_absolute_difference_as_percent_of_the_mean_size": 2.9, "mean_absolute_difference_in_changes_between_members_as_percent_of_their_mean_size": 6.5}, "RPBE against r2SCAN": {"on_each_member's_sign": {"agree": 3, "disagree": 0}, "on_each_pair's_order": {"agree": 3, "disagree": 0}, "mean_difference": -32.3, "mean_absolute_difference_as_percent_of_the_mean_size": 20.3, "mean_absolute_difference_in_changes_between_members_as_percent_of_their_mean_size": 37.0}, "LDA against r2SCAN": {"on_each_member's_sign": {"agree": 3, "disagree": 0}, "on_each_pair's_order": {"agree": 3, "disagree": 0}, "mean_difference": 19.3, "mean_absolute_difference_as_percent_of_the_mean_size": 12.2, "mean_absolute_difference_in_changes_between_members_as_percent_of_their_mean_size": 10.9}}}]}